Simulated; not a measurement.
{"film": "amorphous InGaZnO₄ of low density (4.75 g/cm³)", "defect": "one H in an oxygen vacancy", "method": "Plane-wave PAW DFT in VASP 6.6.1, with the potentials In_d, Ga_d_GW, Zn, O and H, at 450 eV, in a periodic amorphous cell of about 72 metal atoms, made self-consistent at the one k-point (¼, ¼, ¼). Each run begins with a rough one in PBEsol, which in a charged cell gives a BRMIX warning, as it starts from neutral atoms. Every run is a single point at a structure that r²SCAN relaxed in our DFT code, in a cell that a learned potential had quenched. A defect's structure is a minimum from a search about one site. It needn't be the lowest there, nor its charge the stable one. The cell has one defect for about 100 O, and a uniform background cancels any charge. Its O are matched to the perfect film's by the least movement, which also names any vacant site, and a distance from the defect is from the nearest of that site and its H. r²SCAN and LAK are meta-GGAs, and HSE06 is a screened hybrid. A quadrupole coupling, as NMR sees it, is C_Q = eQV_zz/h, where V_zz is the largest principal value in size of the electric field gradient at the nucleus, with the atoms at rest and no spin. η is that tensor's asymmetry, from 0 to 1, and near 1 the sign of C_Q means little. Q is 2.85783 for ²H, −25.58 for ¹⁷O, 772 for ¹¹⁵In, 107 for ⁷¹Ga and 122 for ⁶⁷Zn, in mb (Pyykkö, Mol. Phys. 116, 1328, 2018), the last good to 8%. The cores are frozen, so their polarisation is left out. The atoms described are any H, any hydroxyl's O, the nearest metal to any H on metal and, where electrons are trapped, the nearby metal or pair of metals whose spheres gain most s electrons in r²SCAN. Beside an H, those must also match the metals that hold the electrons in our DFT code. If that leaves no O or no metal, the most changed one is added, which is that within 4 Å whose 1s level the defect moves most, up or down. In, Ga and Zn count as bonded to O within 2.65, 2.35 and 2.5 Å, and to H within 2.45, 2.2 and 2.25, and H to O within 1.3.", "film's_making": "The film is modelled by 8 cubic, periodic and stoichiometric cells of 168 atoms, with no surface and no hydrogen of their own. A learned potential cooled each from a melt, at 10 K/ps from 1,900 to 700 K, in a swollen box that it then released, which left it less dense, with wider voids. r²SCAN relaxed the cells to zero pressure, though a cube keeps a shear stress of about 1 GPa, and aged them: it put a vacancy (neutral, and +2) or a proton at each O, or a hydride beside each metal atom, relaxed, undid that and relaxed again, and kept any form that was over 0.04 eV lower with no O–O or metal–metal bond. A wider search can still find lower ones. A sputtered or ALD film isn't made so, and its structure may differ.", "known_errors": "Against PySCF's r²SCAN with all electrons in 11 small molecules, the gradients at In, Ga and Zn were on average 10 to 12% too small with the usual potentials, and 2 to 4% with semicore ones, which free the next s and p shells. With either they were about 4% too small at O, and 3% too large at H. In four cells of amorphous InGaZnO₄, semicore potentials raised In's by 10%, Ga's by 9% and Zn's by 4%. No value here is corrected for that. In five defects' cells with the usual potentials, a cutoff of 600 eV or four k-points moved an element's in r²SCAN by under 1% on average. No larger cell was tried, and no second code has repeated a film.", "lab_check": "Against seven measured couplings of Zn, Ga and O in crystalline oxides and hydroxides, r²SCAN's median miss was 20%, which misses our bar of 15%, LAK's 20% and HSE06's 18%. r²SCAN's were 20 to 26% too small at three Ga, 43% at the one Zn, and up to 17% too large at three O. With semicore potentials, which we tried afterwards, its median miss was 18%. We found none at In or H, or in a film.", "series": "Quadrupole couplings: single H atoms in oxygen vacancies in amorphous InGaZnO₄ of low density (4.75 g/cm³)", "cell": {"name": "cell 5, site 116, from a later search", "atoms_with_no_defect": "In24 Ga24 Zn24 O96", "side_Å": 13.77, "film's_density_g/cm³": 4.75}, "charge": "−1", "hydrogen_is": "H on metal", "metals_about_the_vacant_site_in_the_perfect_film": "In3", "atoms_within_4_Å_of_the_defect_or_described_below,_by_their_numbers_in_this_cell,_xyz_in_Å": "the vacant site: 1.45 -0.51 -0.23; H 167: 0.00 0.00 0.00; Zn 71: -1.56 0.17 -0.40; In 16: 1.36 -1.22 1.26; In 15: 2.55 -1.18 -1.41; In 4: 0.92 1.60 -0.56; O 127: 2.00 0.77 -2.15; O 115: -1.04 2.03 -1.02; O 152: -0.37 -0.65 2.44; O 111: -0.83 -2.55 0.44; O 150: -1.75 -0.89 -2.02; O 126: 1.36 1.99 1.46; Zn 60: -0.88 -2.53 -1.49; O 104: 0.95 -2.74 -2.28; O 87: -2.92 0.13 0.97; O 107: 4.43 -0.02 -1.05; O 125: 1.64 -3.32 1.26; In 22: -2.10 -1.68 1.88; Zn 56: 1.90 -3.94 -0.76; O 105: 3.60 -3.14 -1.10; O 98: 2.04 -1.03 3.37; In 3: 3.72 1.92 -1.84; O 142: -1.90 2.53 2.04; Zn 67: -2.26 3.01 0.19; O 92: 2.35 3.18 -0.71", "about_this_form": ["In r²SCAN this form's highest filled level lies over the conduction edge or within 0.3 eV of it, so in a larger cell the band may take its electrons.", "Its H is bonded as at charge +1, and metals nearby trap the two further electrons. Except in Ga-rich films with no In, such forms nearly always lie over their site's form at +1 in HSE06, even with the Fermi level at the conduction edge."], "nuclei": [{"nucleus": "²H of atom 167", "is": "an H on metal", "neighbours_(and_how_many_O_each_metal_has)": "Zn at 1.62 Å (3 O), In at 1.93 Å (4 O), In at 2.22 Å (3 O); nearest O at 2.50 and 2.55 Å", "C_Q_MHz": {"r²SCAN": -0.05, "LAK": -0.053, "HSE06": -0.052}, "η": {"r²SCAN": 0.93, "LAK": 0.91, "HSE06": 0.95}}, {"nucleus": "¹⁷O of atom 125", "is": "the most changed O within 4 Å", "neighbours_(and_how_many_O_each_metal_has)": "Ga at 1.84 Å (4 O), In at 2.12 Å (3 O), Zn at 2.13 Å (4 O), In at 2.21 Å (6 O)", "from_the_defect_Å": 3.18, "in_the_perfect_film": "Ga at 1.86 Å (4 O), In at 2.08 Å (5 O), Zn at 2.12 Å (4 O), In at 2.31 Å (5 O)", "moved_from_there_Å": 0.24, "in_the_perfect_film_in_r²SCAN": {"C_Q_MHz": -1.95, "η": 0.61}, "C_Q_MHz": {"r²SCAN": -1.54, "LAK": -1.4, "HSE06": -1.64}, "η": {"r²SCAN": 0.16, "LAK": 0.1, "HSE06": 0.24}}, {"nucleus": "⁶⁷Zn of atom 71", "is": "the nearest metal to an H on metal", "neighbours": "O at 1.94, 1.94 and 2.03 Å; H at 1.62 Å; nearest metal Ga at 2.84 Å", "from_the_defect_Å": 1.62, "in_the_perfect_film": "O at 1.97, 1.98, 2.00 and 2.02 Å; nearest metal Zn at 2.78 Å", "moved_from_there_Å": 0.28, "in_the_perfect_film_in_r²SCAN": {"C_Q_MHz": 29.4, "η": 0.05}, "C_Q_MHz": {"r²SCAN": 18.3, "LAK": 18.7, "HSE06": 18.7}, "η": {"r²SCAN": 0.37, "LAK": 0.39, "HSE06": 0.36}}, {"nucleus": "¹¹⁵In of atom 16", "is": "a metal with a share of the trapped electrons", "neighbours": "O at 2.12, 2.17 and 2.22 Å; H at 2.22 Å; nearest metal In at 2.92 Å", "from_the_defect_Å": 1.65, "in_the_perfect_film": "O at 2.00, 2.08, 2.10, 2.15 and 2.25 Å; nearest metal Ga at 2.95 Å", "moved_from_there_Å": 0.57, "s_electrons_gained_in_r²SCAN": 0.13, "in_the_perfect_film_in_r²SCAN": {"C_Q_MHz": -211, "η": 0.96}, "C_Q_MHz": {"r²SCAN": -307, "LAK": -317, "HSE06": -327}, "η": {"r²SCAN": 0.96, "LAK": 0.9, "HSE06": 0.92}}, {"nucleus": "¹¹⁵In of atom 15", "is": "a metal with a share of the trapped electrons", "neighbours": "O at 2.16, 2.23, 2.25, 2.41 and 2.43 Å; nearest metal Zn at 2.91 Å", "from_the_defect_Å": 1.75, "in_the_perfect_film": "O at 2.07, 2.16, 2.20, 2.27, 2.27 and 2.31 Å; nearest metal Ga at 2.99 Å", "moved_from_there_Å": 0.49, "s_electrons_gained_in_r²SCAN": 0.11, "in_the_perfect_film_in_r²SCAN": {"C_Q_MHz": 220, "η": 0.59}, "C_Q_MHz": {"r²SCAN": 184, "LAK": 186, "HSE06": 196}, "η": {"r²SCAN": 0.56, "LAK": 0.47, "HSE06": 0.51}}], "other_atoms_within_4_Å": {"columns": "the atom (and its neighbours), its distance from the defect in Å, C_Q in MHz in the perfect film in r²SCAN, the same here in r²SCAN, LAK and HSE06, and η here in r²SCAN", "rows": ["In 4 (4 O and 1 H, was 5 O) 1.93 115 212 208 223 0.49", "O 127 (In3) 2.38 3.57 3.76 3.56 3.84 0.56", "O 115 (InZn3) 2.50 2.96 2.55 2.41 2.63 0.77", "O 152 (In2Ga) 2.55 3.28 4.07 3.66 4.33 0.27", "O 111 (In2Zn, was In2Zn2) 2.72 -1.91 3.44 3.21 3.62 0.57", "O 150 (GaZn2) 2.82 4.69 5.47 5.11 5.63 0.72", "O 126 (In2Ga) 2.82 3.16 2.72 2.45 2.88 0.62", "Zn 60 (4 O) 3.07 -5.9 10.7 10.8 10.9 0.48", "O 104 (InGaZn2) 3.07 3.45 3.48 3.22 3.61 0.95", "O 87 (In2GaZn) 3.08 1.90 -2.72 -2.53 -2.87 0.99", "O 107 (In2Ga2) 3.13 2.41 2.04 2.01 2.09 0.69", "In 22 (5 O) 3.28 215 -181 -179 -195 0.70", "Zn 56 (4 O) 3.49 -39.7 -41.0 -41.0 -43.0 0.56", "O 105 (InZn3) 3.51 -1.28 -1.74 -1.71 -1.72 0.40", "O 98 (InGa2) 3.68 5.31 5.37 4.93 5.56 0.34", "In 3 (5 O) 3.70 412 413 403 437 0.66", "O 142 (InGaZn) 3.77 5.70 5.96 5.64 6.15 0.47", "Zn 67 (4 O) 3.77 30.3 31.8 32.3 32.2 0.46", "O 92 (In2Ga) 3.83 -3.91 -4.00 -3.80 -4.08 0.65"]}, "run_times": ["r²SCAN ground state, with core levels and field gradients, in VASP, 2 runs (168 atoms): 491 to 758 s each on 16 vCPUs (Intel Xeon).", "LAK ground state, with core levels and field gradients, in VASP (168 atoms): 1,019 s on 16 vCPUs (AMD EPYC).", "HSE06 ground state, with core levels and field gradients, in VASP (168 atoms): 4,197 s on 16 vCPUs (Intel Xeon)."]}